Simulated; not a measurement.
{"fragment": "SiH2CH3", "formula": "SiCH5", "covered_by": "N(CH3)2*, 6 in the cell, or 3.9 a nm²", "face": "TaSi₂(10-12)", "about": "Part of a network of reactions for the thermal atomic layer deposition of TaSi2 on itself. The slab was cut from the crystal at rev-vdW-DF2's lattice (a = 4.800, c = 6.586 Å), and is 7.6 Å thick, with its lowest 52% of atoms held and Si outermost. In rev-vdW-DF2 it had the lowest surface energy of 24 endings of 6 low-index faces that aren't polar, each in its smallest cell, at chemical potentials midway between those of the film's equilibria with its two neighbouring solids. In rev-vdW-DF2's tests of this slab with Cl, CO and an adatom, a finer k-mesh than the energies' moved an energy of adsorption by up to 0.009 eV (0.6%), a wider cell (where the site was the same) by 0.01 eV (0.7%), and more held layers by 0.06 eV (3.8%), where the percentages are of those energies' mean size.", "method": "Plane-wave PAW DFT in our DFT code. rev-vdW-DF2 made the structures and vibrations, from starts that learned potentials proposed, and r²SCAN+rVV10, optB88-vdW and RPBE are single points on those structures. optB88-vdW is close kin to rev-vdW-DF2, so their agreement shows little. RPBE has no dispersion, so it binds large fragments too weakly, to the slab and to each other. A star marks what is adsorbed. Energies are electronic, with no zero-point energy unless they say so. PET-MAD ran with D3 dispersion. The slab is Ta27Si60, with its lowest 45 atoms held, in a cell of 1.53 nm² by 25 Å, with a dipole correction. Its k-mesh is 2×2 shifted for structures and 3×3 shifted for energies, which are extrapolated from a Gaussian smearing of 0.2 eV. Each energy had a search for lower electronic states. rev-vdW-DF2's also tested for a magnet, and the other methods have spin only where it found one. In a bond or a structure the slab's atoms are marked (s) and the layer's (l), and z is from the slab's highest atom under the layer alone. Atoms count as bonded within 1.22 times the sum of their covalent radii plus 0.1 Å, and hollows of different stacking aren't told apart. Wavenumbers are with the slab held still, so by the reduced mass the stretch of a bond to one of its atoms is too low, by up to about half where that atom is much the lighter. The layer is held still too, so the stretch of a heavy atom's bond to one of its light atoms can be several times too low. The layer's copies are spectators, and whatever the equation names is added to them. Every structure has that same count, which stay whole on the slab but are arranged anew, and its energy is taken against the layer alone, as its own search arranged it, which needn't be the lowest way. What is added can squeeze the spectators into the rest of a small cell, which can cost more than on a wide face at this coverage. Only a metal atom that is added, bare or in a complex, may bond to spectators, and not if one of its ligands is their like. Any other bond to one counts as another species, and so as another step. Whether such a layer would form, or last at a process's temperature, isn't tested here.", "the_layer_alone_in_rev-vdW-DF2": {"copies_by_their_bonds": {"N to 1 Si and 1 Ta": 3, "N to 1 Si": 3}}, "known_errors": ["Against 9 binding energies of H, O and small molecules on Ru, Rh and Ir, derived from measurements, the mean absolute error was 0.33 eV (29% of the mean size) in rev-vdW-DF2, 0.49 (43%) in r²SCAN+rVV10, 0.33 (29%) in optB88-vdW and 0.29 (25%) in RPBE. In rev-vdW-DF2, all of them were too strong. RPBE's error is mostly that of NH₃ and two alkanes, which it binds too weakly or not at all. In rev-vdW-DF2, 7 differences between them of over 0.2 eV (0.61 on average) were 25% off, and 100% had the right sign. So rev-vdW-DF2 missed our pass mark (0.2 eV and 25%, with differences under 50% off and 85% right in sign). Trends between faces are barely tested. No measured case had a halogen, a precursor or a large ligand, or was on Mo or a compound.", "That check is of clean faces. Among spectators only two values were checked, water's binding among O on Ru and CO's barrier to burning among O on Rh (with 0.44 of a layer, against the measured 0.5), and the mean absolute error was 0.18 eV (20% of the mean size) in rev-vdW-DF2, 0.33 (37%) in r²SCAN+rVV10, 0.18 (21%) in optB88-vdW and 0.27 (30%) in RPBE. These are too few for a pass.", "A lower arrangement may exist. A fragment that is no step's reactant has seldom had such a start.", "Of 161 random states and tops on covered faces, a search twice as long from another seed found one lower by over 0.1 eV for 29 (18%), by 1.12 eV at most, and only a higher one for 25. It found one for 1 of the 2 that had none.", "In 14 random cases with no spin in the narrower cells, VASP's r²SCAN+rVV10 gave the saddles' heights over their two ends within 0.008 eV of this program's on average (1.0% of their mean size), and 0.04 eV at worst."], "search": "The learned potential PET-MAD relaxed 62 starts, and then 32 changes to the lowest. Some were set aside, as it bonded to a spectator (2 starts); it broke up (1 start). Another learned potential relaxed the lowest again. DFT relaxed 2 of the proposed structures.", "reaction": "CH4(g) + SiH4(g) → SiH2CH3* + 1.5 H2(g)", "its_energy_eV": {"covered": {"rev-vdW-DF2": -0.52, "r²SCAN+rVV10": -0.66, "optB88-vdW": -0.41, "RPBE": 0.58, "range": "1.24 eV, 229% of their mean size (0.25 eV without RPBE)", "signs": "differ, but only by RPBE's"}, "clean": {"rev-vdW-DF2": -0.83, "r²SCAN+rVV10": -0.9, "optB88-vdW": -0.62, "RPBE": -0.04}}, "rise_from_the_clean_face_eV": {"rev-vdW-DF2": 0.32, "r²SCAN+rVV10": 0.24, "optB88-vdW": 0.21, "RPBE": 0.62, "range": "0.41 eV, 118% of their mean size (0.11 eV without RPBE)", "signs": "agree"}, "in_rev-vdW-DF2": {"bonded": "Si to 2 Si and 2 Ta; H to 1 Ta (×2)", "bonded_on_the_clean_face": "Si to 2 Si and 2 Ta; H to 1 Ta (×2)", "bonds_to_the_slab_Å": {"Si5–Si(s)": [2.55, 2.63], "Si5–Ta(s)": [2.58, 2.63], "H6–Ta(s)": [1.9], "H7–Ta(s)": [1.88]}, "own_bonds_Å": {"C1–H2": 1.1, "C1–H3": 1.1, "C1–H4": 1.1, "C1–Si5": 1.89, "Si5–H6": 1.7, "Si5–H7": 1.69}, "bader_charge_e": -0.49, "bader_charges_e": {"C1": -0.68, "H2": 0.02, "H3": 0.01, "H4": 0.01, "Si5": 1.31, "H6": -0.59, "H7": -0.57}, "work_function_eV": {"the_layer_alone": 3.4, "with_it": 3.29}, "wavenumbers_cm-1": "131 148 196 224 241 285 516 581 680 743 764 1201 1211 1269 1393 1403 1486 1514 2945 3025 3040", "to_the_nearest_spectators_Å": ["H6–H(l) 1.91", "H3–H(l) 2.08", "H4–H(l) 2.22"], "structure_Å": "C1 0.00 0.00 2.11; H2 -0.84 0.65 2.39; H3 -0.09 -0.96 2.63; H4 0.94 0.48 2.43; Si5 0.04 -0.27 0.24; H6 0.73 -1.82 0.32; H7 -1.51 -0.93 0.14; Ta(s) -1.70 -0.64 -1.70; Ta(s) 1.38 -1.69 -1.45; Si(s) -0.79 1.96 -0.88; Si(s) 2.16 0.75 -0.74; H(l) 0.48 -3.42 1.34; H(l) -2.03 -1.58 3.09; H(l) 1.41 2.58 2.93"}, "notes_on_the_results": {"doubts": ["SiH2CH3*, with the layer, moves an atom of the slab by about 1.55 Å, so it doesn't simply lie on the face as that was cut."]}, "run_times": ["a search for a fragment's layers with the learned potential PET-MAD (195 atoms): 5,855 s on 16 vCPUs (Intel Xeon).", "anneals by molecular dynamics, and relaxations with a learned potential, and not DFT (141 atoms): 106 s on one shared H100.", "relaxations with a learned potential, and not DFT, 2 runs (141 to 148 atoms): 1 s each on one shared H100.", "rev-vdW-DF2 relaxation of a slab in our DFT code, 7 runs (141 to 148 atoms): 125 to 355 s each on 16 vCPUs (AMD EPYC).", "rev-vdW-DF2 single point on a slab in our DFT code, with a search for lower electronic states, 3 runs (141 to 148 atoms): 39 to 672 s each on 16 vCPUs (AMD EPYC).", "a search for a fragment's poses with the learned potential PET-MAD (94 atoms): 200 s on 16 vCPUs (AMD EPYC).", "a search for a fragment's poses among spectators with the learned potential PET-MAD (148 atoms): 692 s on 16 vCPUs (AMD EPYC).", "r²SCAN+rVV10 single point on a slab in our DFT code, with a search for lower electronic states, 2 runs (141 to 148 atoms): 270 to 370 s each on 16 vCPUs (AMD EPYC).", "optB88-vdW single point on a slab in our DFT code, with a search for lower electronic states, 2 runs (141 to 148 atoms): 107 to 175 s each on 16 vCPUs (AMD EPYC, Intel Xeon).", "RPBE single point on a slab in our DFT code, with a search for lower electronic states, 2 runs (141 to 148 atoms): 60 to 116 s each on 16 vCPUs (AMD EPYC).", "rev-vdW-DF2 force constants of an adsorbate by finite differences in our DFT code, 2 runs (148 atoms): 520 to 553 s each on 16 vCPUs (AMD EPYC, Intel Xeon)."]}